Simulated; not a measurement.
{"formula": "InSb", "space_group": "F-43m", "property": "point defect", "of": {"defect": "interstitial W"}, "method": {"name": "DD-RSH-CAM supercell at one k-point, with the atoms relaxed from where r²SCAN+rVV10 left them after a search in PBEsol, and corrected for its size", "program": "VASP 6.6.1, with our DFT code for the band gap and the permittivities, and pydefect 0.10.1 for the correction", "known_error": "Only four levels of V to Ni in semiconductors were checked, which were 0.5 eV from measured ones on average and up to 1.2; those tests had no relaxation in the hybrid and no 4d or 5d guest. This method failed a later check on impurities of many sorts, though it would have passed without the cases in Ge. It missed 6 of 24 measured levels, and we allowed at most a fifth. With each missed one put at a band edge, it was off by 19% of the gap on average, and a guess of mid-gap by 28%. That leaves out 82 more, which it hadn't settled or hadn't been run for. Of the 17 in hosts other than Ge it missed 3, and was off by 14%, against that guess's 25%."}, "notes": ["Those differ slightly, which adds to the error of any difference between the runs, and can by itself fail a check.", "Charges from +4 to −4 were calculated, in a supercell of 54 atoms whose images lie 13.8 Å apart. There, at one mean-value k-point, away from Γ, VASP relaxed 39 defect structures with PBEsol, and then, with r²SCAN+rVV10, the best at each charge that the defect held. A relaxation stops, often at its first step in the second functional, once it is predicted to gain under 4 meV more in the first or 8 meV in the second, and that gain is counted. One that runs out of steps may have up to 50 meV left. The size correction (after Kumagai and Oba) uses a static permittivity of 16.0, from our DFT code's perturbation theory with r²SCAN. That functional gives this crystal a direct gap of only 0.12 eV, so the permittivity is a rough one, from a coarse k-mesh that avoids the points of high symmetry.", "Each charge's spin was chosen at a k-point that splits degenerate levels, and in PBEsol unless another came close there, so a higher one may be the true one. Only its likeliest places were calculated, so a lower one may have been missed. Only the nearest neighbours are listed, so longer bonds may be left out.", "Spin–orbit coupling is left out, though it is strong in the 5d shell of W, so any level or spin that involves that shell is less sure.", "The remaining notes are on the crystal's structure and ground state.", "With spin–orbit coupling a gap in r²SCAN+rVV10 is usually too narrow, so it needn't be nearer the real one than the gap without."], "caution": "The crystal's structure or ground state is in some doubt; see the notes after the results.", "values": {"stable_charges": null, "transition_levels": null}, "structure": {"cell": {"a": 6.521}, "sites": [["In", "4a", 0, 0, 0], ["Sb", "4c", 0.25, 0.25, 0.25]], "relaxed_in": "r²SCAN+rVV10", "starting_structure": "a measured one from the Crystallography Open Database"}, "ground_state": {"method": "r²SCAN+rVV10", "program": "our DFT code", "energy_above_hull_meV_per_atom": 0, "magnetic_order": "none"}, "notes_on_the_results": {"notes": ["The defect's levels aren't settled, since at a charge of 0 and −4 the whole cell rearranged. Started from the same rearrangement, the perfect supercell gains nothing that matters in PBEsol, so the rearrangement is the defect's own, and reaches too far for this cell. The study goes on without counting those runs of the defect, so none of the numbers below is settled. That leaves no calculated state at a charge of −4, though one there may be stable. It may lie far lower, so any formation energy below may be far too high, and any charge beyond those that were calculated is a guess.", "VASP then relaxed the perfect cell and ten of the defect's structures in DD-RSH-CAM, on the same lattice but without dispersion forces. The perfect cell's atoms hardly moved. The valence-band top is the perfect cell's highest level, moved by r²SCAN's step from its k-point to the true top, and the gap of 0.4 eV is DD-RSH-CAM's by our DFT code. Spin–orbit coupling is left out, and may narrow that gap by up to a few tenths of an eV. DD-RSH-CAM's share of exact exchange falls from 100% at short range to 6% at long range, which is the inverse of the crystal's electronic permittivity, and is half way between at 0.4 Å.", "As the Fermi level rises through the gap, the defect's charge goes from +3 to +2, then +1, then 0. (+3/+2) lies 0.19 eV above the valence-band top and 0.22 eV below the conduction-band bottom. (+2/+1) lies 0.32 eV above the valence-band top and 0.08 eV below the conduction-band bottom. (+1/0) isn't settled: at a charge of 0, a state that holds its electron may be missing. It isn't known whether the defect can turn negative.", "Counting from the valence-band top, the study from r²SCAN+rVV10's energies, in HSE06's gap of 0.4 eV, has (+3/+2) at 0.03 eV; (+2/+1) at 0.35 eV; (+1/0) not settled. That puts (+3/+2) 0.33 eV and (+2/+1) 0.02 eV below HSE06's conduction-band bottom.", "At a charge of +3, with three unpaired electrons and 88% of the atoms' spin on one W, it has 4 Sb at 2.71 to 2.81 Å and 1 In at 3.24 Å. At a charge of +2, with four unpaired electrons and 93% of the atoms' spin on one W, it has 4 In at 2.97 to 3.12 Å and 5 Sb at 3.03 to 3.12 Å. At a charge of +1, with three unpaired electrons and 87% of the atoms' spin on one W, it has 3 In at 2.70 to 3.24 Å and 4 Sb at 2.75 to 3.20 Å.", "The defect's own relaxation in DD-RSH-CAM gained 0.05 eV at +4, 0.06 eV at +3, 0.05 eV at +2, 0.29 eV at +1, 0.16 eV at 0, 0.08 eV at −1, 0.11 eV at −2 and 0.16 eV at −3.", "At a charge of +3 the defect can capture an electron from the conduction-band bottom, which frees 0.22 eV. Its luminescence isn't settled, since with the atoms held the charge of +2 came out below its relaxed state, so these numbers are only for information. The relaxation is −0.03 eV within the cell, and −0.09 eV with the correction for its size, which would put the emission's peak at 0.31 eV.", "At a charge of 0, −2 and −4 at least one starting structure didn't settle, or rearranged the whole cell, and is left out. Where W has a partly filled d or f shell, its levels are less sure, since its starting structures and spins come from semilocal functionals, and a hybrid too can misplace such a shell. That near the valence-band top, and at so high a charge, (+3/+2) may not lie in the gap at all, given the error of the correction for the cell's size.", "These further numbers aren't settled. States at a charge of 0 and −4 aren't counted, since the whole cell rearranged before the hybrid's own relaxation. If they are counted, then by DD-RSH-CAM's own states, at +4, +3, +2, +1, 0, −1, −2, −3 and −4, (+1/0) lies 0.42 eV inside the conduction band, the uncounted state at a charge of 0 misses being stable by 0.91 eV and the uncounted state at a charge of −4 misses being stable by 5.22 eV.", "No functional gave this defect settled charges or levels, so there are none to compare.", "The remaining notes are on the crystal's structure and ground state.", "In r²SCAN+rVV10, a gap as narrow as this crystal's is often half the real one, or less."]}, "run_times": {"this_property": ["Our DFT code, r²SCAN DFPT permittivity and Born charges with their ground state (2 atoms, 8×8×8 k-mesh, 13×13×13 k-mesh for the density and further k-points of its own for the field's response): 20 s on 4 vCPUs (Intel Xeon).", "Our DFT code, RPA@r²SCAN dielectric matrix at one q-point with its ground state (2 atoms, 2×2×2 k-mesh, 622 empty bands, 150 eV screening cutoff): 5 s on 4 vCPUs (Intel Xeon).", "Our DFT code, DD-RSH-CAM single point (2 atoms, 6×6×6 k-mesh): 8 s on 16 vCPUs (Intel Xeon).", "Our DFT code, DD-RSH-CAM's screened stand-in single point with band energies (2 atoms, 6×6×6 k-mesh, bands at 2 k-points): 13 s on 16 vCPUs (Intel Xeon).", "Our DFT code, r²SCAN single point, 2 runs (2 atoms): 3 s (8×8×8 k-mesh) and 7 s (5×5×5 k-mesh) on 4 vCPUs (Intel Xeon).", "Our DFT code, r²SCAN single point with band energies, 4 runs (2 atoms, 7×7×7 k-mesh): from 4 s (bands at 4 k-points) to 12 s (bands at 2 k-points) on 4 vCPUs (Intel Xeon), summing to 30 s.", "Our DFT code, HSE06 single point (2 atoms, 6×6×6 k-mesh): 5 s on 16 vCPUs (Intel Xeon).", "Our DFT code, HSE06 single point with band energies, 3 runs (2 atoms, 6×6×6 k-mesh, bands at 2 k-points): 9 to 46 s each on 16 vCPUs (Intel Xeon), summing to 65 s.", "Our DFT code, r²SCAN DFPT permittivity and Born charges with their ground state (2 atoms, 5×5×5 k-mesh): 37 s on 4 vCPUs (Intel Xeon).", "Our DFT code, r²SCAN DFPT Γ-point phonons with their ground state (2 atoms, 5×5×5 k-mesh): 40 s on 4 vCPUs (Intel Xeon).", "pydefect, finite-size charge corrections, 56 runs: 2 to 4 s each on 4 vCPUs, summing to 2.2 min.", "Its runs, timed or not, include those on the perfect crystal, and the semilocal search for the defect's structures."]}}